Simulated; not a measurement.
{"formula": "Al2CO", "space_group": "I-42d", "property": "elastic stiffness", "method": {"name": "r²SCAN, from the stresses under strains of about 1% with the atoms relaxed, at 0 K", "program": "dft", "known_error": "In our tests of r²SCAN on semiconductors and insulators without moments, the bulk modulus was typically 6% from the measured one (167 crystals), and the shear modulus 4%, mostly too high (57)."}, "notes": ["The constants are the independent ones, in Voigt's notation, with x along a and y in the plane of a and b.", "The first three moduli are a polycrystal's, as Hill's means of Reuss's and Voigt's bounds, and they give the sound speeds and the Debye temperature. The hydrostatic bulk modulus is a single crystal's, in the limit of zero pressure. The minimum conductivity is Cahill's estimate of what vibrations alone would carry in the same solid fully disordered, at high temperature, and isn't the crystal's.", "An elastically stable crystal can still have unstable vibrations.", "The remaining notes are on the crystal's structure and ground state.", "The gap in r²SCAN is typically 20 to 30% too narrow, by our tests."], "caution": "Some of these results are doubtful; see the notes after them.", "structure": {"cell": {"a": 4.413, "c": 9.179}, "sites": [["Al", "8d", 0.2392, 0.25, 0.125], ["C", "4a", 0, 0, 0], ["O", "4b", 0, 0, 0.5]], "relaxed_in": "r²SCAN", "starting_structure": "a calculated one from the Alexandria database"}, "values": {"bulk_modulus_GPa": 167, "shear_modulus_GPa": 88.9, "young_modulus_GPa": 227, "poisson_ratio": 0.27, "elastically_stable": true, "elastic_constants_GPa": {"C11": 213, "C12": 151, "C13": 123, "C33": 282, "C44": 134, "C66": 149}, "density_g_per_cm3": 3.05, "hydrostatic_bulk_modulus_GPa": 166, "bulk_modulus_bounds_GPa": [166, 167], "shear_modulus_bounds_GPa": [73.8, 104], "universal_anisotropy_index": 2.1, "bulk_over_shear_modulus": 1.87, "young_moduli_along_x_y_z_GPa": [100, 100, 198], "linear_compressibilities_along_x_y_z_per_TPa": [2.19, 2.19, 1.64], "longitudinal_sound_speed_km_per_s": 9.68, "transverse_sound_speed_km_per_s": 5.4, "mean_sound_speed_km_per_s": 6.02, "debye_temperature_K": 801, "minimum_lattice_thermal_conductivity_W_per_m_K": 2.3}, "measured": ["Measured on Al2CO (wurtzite type, P63mc): density 3.09 g/cm³ (X-ray density, x-ray diffraction).", "Measured on Al2CO (wurtzite, P63mc): density 3.09 g/cm³ (X-ray density)."], "ground_state": {"method": "r²SCAN", "program": "dft", "energy_above_hull_meV_per_atom": 102, "magnetic_order": "none"}, "notes_on_the_results": {"notes": ["The crystal is so anisotropic that its polycrystal's shear modulus, and what follows from that, is only a rough guide.", "The remaining notes are on the crystal's structure and ground state.", "Another structure of this formula, one from the Materials Project in space group Pna2_1, lies 20 meV per atom below the crystal."]}, "run_times": {"this_property": ["r²SCAN relaxation in a fixed cell for the elastic constants, 4 runs (8 atoms, 200 k-points): from 8 s to 17 s (both of those: 4 steps) on 4 vCPUs (AMD EPYC), summing to 47 s."]}}